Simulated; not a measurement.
{"formula": "Cs3NbCl8", "space_group": "P6_3mc", "property": "band gap under pressure", "method": {"name": "r²SCAN+rVV10, from cells of slightly less and more volume with the shape and atoms relaxed, at 0 K", "program": "dft", "known_error": "In our tests of r²SCAN on nine mostly stiff crystals without moments, the gap's dE/d ln V was on average 1.0 eV from the measured one and its dE/dP 7 meV per GPa, though a soft crystal's error per GPa can be many times that."}, "notes": ["The remaining notes are on the crystal's structure and ground state.", "The gap of a halide in r²SCAN+rVV10 is typically 25 to 35% too narrow, by our tests."], "caution": "Some of these results are doubtful; see the notes after them.", "structure": {"cell": {"a": 9.992, "c": 8.982}, "sites": [["Cs", "6c", 0.1532, 0.8468, 0], ["Nb", "2b", "1/3", "2/3", 0.451], ["Cl", "2a", 0, 0, 0.2533], ["Cl", "2b", "1/3", "2/3", 0.94], ["Cl", "6c", 0.2221, 0.7779, 0.6058], ["Cl", "6c", 0.446, 0.554, 0.3019]], "relaxed_in": "r²SCAN+rVV10", "starting_structure": "a calculated one from the Alexandria database"}, "values": {"gap_slope_with_pressure_meV_per_GPa": -13.0, "gap_slope_with_log_volume_eV": 0.19, "least_direct_gap_slope_with_log_volume_eV": 0.21, "hydrostatic_bulk_modulus_GPa": 14.3}, "ground_state": {"method": "r²SCAN+rVV10", "program": "dft", "energy_above_hull_meV_per_atom": 46, "band_gap_eV": 1.19, "magnetic_order": "none"}, "notes_on_the_results": {"notes": ["With 2% less and more volume (steps of 0.02 in ln V), and the shape and atoms relaxed, the pressure changes by +0.30 and −0.27 GPa, which is a bulk modulus of 14.3 GPa. Each 1% of volume changes a by 0.28% and c by 0.45%.", "The r²SCAN+rVV10 gap changes by −4 meV when squeezed and by +4 meV when stretched, so dE/d ln V is 0.19 eV and dE/dP is −13.0 meV per GPa.", "The least direct gap changes by −4 meV when squeezed and by +4 meV when stretched, so its dE/d ln V is 0.21 eV and its dE/dP is −14.7 meV per GPa.", "A slope of under 1 eV in the volume is within the method's error, so even its sign is unsure."]}, "run_times": {"this_property": ["r²SCAN+rVV10 relaxation in a fixed cell, 5 runs (24 atoms, 80 k-points): from 11 s (1 step) to 1.9 min (4 steps) on 16 vCPUs, summing to 3.8 min.", "r²SCAN+rVV10 single point with band energies, 3 runs (24 atoms, 3×3×3 k-mesh, bands at 18 k-points): 16 to 20 s each on 16 vCPUs (Intel Xeon), summing to 55 s.", "Together these used 75 vCPU-minutes."]}}